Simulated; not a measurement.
{"film": "amorphous Si₂N₂O", "guest": "Bi", "charge": "0", "method": "Plane-wave PAW DFT in our DFT code, at Γ, in fixed periodic cells with one added atom of the guest. Many starts were proposed by a learned potential, and r²SCAN found every structure here, with a cutoff of 330 eV, coarse grids and a held total spin. Energies are single points at those structures, with a free spin and the program's search for lower electronic states, in r²SCAN, r²SCAN+rVV10 and PBEsol at 570 eV, and in HSE06 and DD-PBE0 at 510 eV. (The cutoffs are smooth, and the program's warnings quote their upper ends, 10% higher.) Another method may prefer another site, spin or path than r²SCAN's. DD-PBE0 is PBE0 with 1/ε∞ of exact exchange, here 0.3. A full shell with a wide gap was tested for a magnetic state only in r²SCAN. There is no spin–orbit coupling, and no thermal or zero-point term. A cell's highest filled and lowest empty Kohn–Sham levels are given where they lie at the guest, shifted for its images, which can put them outside the gap.", "cells": "The film is modelled by 6 periodic cells, with no surface, which were chosen from 32 for a low energy, a wide gap and few dangling bonds. First the learned potential PET-MAD-S 1.6 quenched 1 from the melt at a median rate of about 60 K/ps, with springs to keep hot anions from pairing; learned NEP potentials quenched 5 from the melt at a median rate of about 4 K/ps and a chosen density, with springs against gas molecules, and the learned PET-MAD-S 1.6 annealed those. r²SCAN, in an earlier build of our DFT code, then aged each by keeping whichever of over 100 local disturbances lowered it, and r²SCAN+rVV10 relaxed it to zero stress. This record uses 3 of them.", "check_against_measurements": "This film and charge haven't been checked. In the method's main check, which it missed, singly charged ions' barriers in SiO₂ and As₂Se₃ were about a quarter too low. Six looser comparisons were from 56% too low to 31% too high, and four disputed or doubtful measurements were missed by factors of 2 to 9.", "known_errors": "Cells' barriers scatter by a median 21% of their mean. A missed chain leaves a barrier too high, and a missed site too low. Searched twice as hard from another seed, 11 barriers under 2.8 eV moved by a mean of 7% (37% at worst). Higher ones are usually too high: 11 moved by a mean of 12% (39% at worst), mostly downwards. The RPA, at r²SCAN's structures, differed from 113 full shells' barriers by a mean of 4%, and VASP's r²SCAN from 14 barriers by 1%. In cells four times as large, 9 barriers at charge +1 moved by a mean of 1.4%, and 3 other saddles weren't found again. Real films have rarer and deeper traps, and other defects, than a few small cells do.", "film_alone": {"atoms_in_a_cell": {"N": 44, "O": 22, "Si": 44}, "density_g_per_cm3": 2.84, "r²SCAN_permittivity_at_Γ_as_a_median_of_three_cells": {"static": 6.3, "optical": 3.3}, "gap_at_Γ_eV": {"r²SCAN": 3.74, "r²SCAN+rVV10": 3.68, "PBEsol": 3.19, "HSE06": 4.68, "DD-PBE0": 5.89}, "flaws_summed_over_these_cells": {"O with 3 bonds": 1, "Si with 5 bonds": 1, "N with 4 bonds": 1, "N with 2 bonds": 1}}, "definitions": "A cell's barrier is the highest top on the lowest chain of hops found that takes the guest from its lowest site to a site at least 10 Å away, and counts from the lowest site. The search, in r²SCAN, pulled the guest from the low sites in many directions, ran elastic bands between some of them, converged the saddles that mattered, and relaxed to both sides of each. The other methods were run only at the first site and r²SCAN's one or two highest tops, so they can miss their own highest. It's that atom's own barrier, with no field and no other defect. The charge is the whole cell's, and the barrier has no correction for its images. The film's strain energy is that of its atoms as they stand, with the guest taken away, over the untouched film. Its lasting change compares the last site with the first, each emptied and relaxed. Two of the film's atoms count as bonded up to 0.33 Å over their covalent radii's sum, unless both are Si, Ge, B or P and they share two or more N, O or C neighbours. A bond is listed as broken or made only if their distance also changes by over 0.5 Å, and a metal's contacts with metals, Si or Ge aren't listed.", "this_charge's_mean_energy_over_the_stablest_at_mid-gap_eV": {"r²SCAN": 0.0, "HSE06": 0.16}, "mean_barrier_eV": {"r²SCAN": 4.11, "r²SCAN+rVV10": 4.12, "PBEsol": 3.73, "HSE06": 4.04, "DD-PBE0": 4.06}, "methods_spread_percent_of_r²SCAN's": 9, "methods_agree_on_the_cells'_order": false, "rates": {"about": "log₁₀ of the rate a second of such a move, from each method's mean barrier, with an assumed prefactor of 10¹³ a second, no field, and the film and the charge unchanged. An error of 0.2 eV is 1.5 powers of ten at 400 °C.", "100 °C": {"r²SCAN": -42.5, "r²SCAN+rVV10": -42.6, "PBEsol": -37.4, "HSE06": -41.6, "DD-PBE0": -41.8, "r²SCAN's_slowest_and_fastest_cells": [-47.5, -35.9]}, "400 °C": {"r²SCAN": -17.8, "r²SCAN+rVV10": -17.8, "PBEsol": -14.9, "HSE06": -17.2, "DD-PBE0": -17.4, "r²SCAN's_slowest_and_fastest_cells": [-20.5, -14.1]}}, "by_cell": {"cell 1": {"search": "7 paths that a learned potential proposed, 283 pulls and 15 bands met 52 sites and 19 converged saddles, in 9,914 force calls, of which the last 4,849 gained little or nothing.", "barrier_eV": {"r²SCAN": 3.62, "r²SCAN+rVV10": 3.66, "PBEsol": 3.01, "HSE06": 3.45, "DD-PBE0": 3.49}, "r²SCAN": {"lowest_site": {"film's_bonds_changed": "none", "neighbours_Å": "O 2.25, Si 2.59", "guest's_Bader_charge_e": 0.66, "cell's_moment_μB": 1.0, "guest's_Hirshfeld_moment_μB": 0.7, "highest_filled_level": {"over_the_film's_valence_edge_eV": 1.76, "share_on_the_guest": 0.6}, "lowest_empty_level": {"over_the_film's_valence_edge_eV": 3.19, "share_on_the_guest": 0.51}, "film's_strain_energy_eV": 2.28, "atoms_within_3.6_Å_of_the_guest_xyz": "O -1.58 1.59 0.22; Si -0.37 1.98 1.62; O -0.06 2.40 -1.72; O -0.97 -2.48 1.36; O 0.54 -2.12 -2.13; N -3.22 -0.40 0.29; Si 0.68 3.23 -0.51; N 2.21 2.51 -0.26; Si -3.17 1.29 0.25; O 0.85 1.99 2.75; O -1.62 1.61 2.66; N -2.21 -2.52 -1.15; O 3.09 0.47 1.67; Si 3.30 1.29 0.31"}, "highest_top": {"distance_from_the_lowest_site_Å": 7.1, "film's_bonds_changed_since_then": {"broken": {"Si–O": 1}, "made": {"Si–O": 1}}, "neighbours_Å": "O 2.50, Si 2.50, N 2.58, O 2.72, N 2.79, Si 2.81", "guest's_Bader_charge_e": 0.59, "cell's_moment_μB": 1.0, "guest's_Hirshfeld_moment_μB": 0.49, "highest_filled_level": {"over_the_film's_valence_edge_eV": 1.44, "share_on_the_guest": 0.41}, "lowest_empty_level": {"over_the_film's_valence_edge_eV": 2.6, "share_on_the_guest": 0.4}, "film's_strain_energy_eV": 4.06, "atoms_within_3.6_Å_of_the_guest_xyz": "O 2.44 0.17 -0.47; Si 1.20 2.09 0.65; N 0.85 1.05 2.20; O -1.48 -1.88 -1.28; N -2.71 0.38 -0.55; Si 0.02 -2.55 -1.18; Si -0.65 1.92 2.15; Si 2.10 -0.35 -2.09; O -2.14 -1.45 1.53; O 0.38 -3.01 0.34; Si -2.93 -0.09 1.15; N 1.38 -1.95 -2.11; Si -2.47 -0.76 -1.89; N -0.16 3.09 0.95; N -2.25 1.30 1.97; O 1.07 0.41 -3.15"}, "hops": [{"top_eV": 3.23, "neighbours_at_the_top_Å": "N 2.30, Si 2.47, O 2.48, N 2.56", "next_site_eV": 0.41, "neighbours_there_Å": "N 2.13, Si 2.60", "guest_moves_Å": 6.1, "film's_largest_move_Å": 1.1}, {"top_eV": 3.62, "neighbours_at_the_top_Å": "O 2.50, Si 2.50, N 2.58, O 2.72, N 2.79, Si 2.81", "next_site_eV": 0.51, "neighbours_there_Å": "N 2.29, Si 2.58", "guest_moves_Å": 4.0, "film's_largest_move_Å": 2.0}, {"top_eV": 2.42, "neighbours_at_the_top_Å": "O 2.37, O 2.46, Si 2.58, O 2.70", "next_site_eV": 0.0, "neighbours_there_Å": "O 2.25, Si 2.59", "guest_moves_Å": 4.3, "film's_largest_move_Å": 1.2}], "film's_bonds_changed_at_the_end": "none", "lasting_change_in_the_film_eV": 0.0}}, "cell 2": {"search": "7 paths that a learned potential proposed, 418 pulls (143 of them drawing together atoms of the film that had lost a bond) and 12 bands met 111 sites and 33 converged saddles, in 14,639 force calls, of which the last 7,462 gained little or nothing.", "barrier_eV": {"r²SCAN": 4.48, "r²SCAN+rVV10": 4.54, "PBEsol": 4.14, "HSE06": 4.22, "DD-PBE0": 4.16}, "r²SCAN": {"lowest_site": {"film's_bonds_changed": {"broken": {"Si–N": 2, "Si–O": 2}, "made": {"Si–N": 1, "Si–O": 1}}, "neighbours_Å": "O 2.34, Si 2.61, N 2.65", "guest's_Bader_charge_e": 0.67, "cell's_moment_μB": 1.0, "guest's_Hirshfeld_moment_μB": 0.68, "highest_filled_level": {"over_the_film's_valence_edge_eV": 0.85, "share_on_the_guest": 0.54}, "lowest_empty_level": {"over_the_film's_valence_edge_eV": 2.25, "share_on_the_guest": 0.58}, "film's_strain_energy_eV": 2.45, "atoms_within_3.6_Å_of_the_guest_xyz": "O 0.98 -1.97 0.80; Si 2.13 0.05 -1.50; N -0.92 2.41 -0.62; N -2.52 -1.37 1.29; Si -2.50 1.66 -1.12; N 0.53 2.40 2.09; N -2.83 0.07 -1.59; Si -0.67 3.03 1.01; Si 2.69 -1.90 0.57; O 2.48 2.26 0.38; N 1.49 -0.01 -3.13; N 3.25 -1.09 -0.83; Si 0.03 -3.09 1.77; Si -3.48 -0.83 -0.16"}, "highest_top": {"distance_from_the_lowest_site_Å": 7.6, "film's_bonds_changed_since_then": {"broken": {"Si–N": 1}, "made": {"Si–N": 1}}, "neighbours_Å": "N 2.17, O 2.44, Si 2.47, Si 2.72", "guest's_Bader_charge_e": 0.43, "cell's_moment_μB": 1.0, "guest's_Hirshfeld_moment_μB": 0.56, "highest_filled_level": {"over_the_film's_valence_edge_eV": 1.2, "share_on_the_guest": 0.47}, "lowest_empty_level": {"over_the_film's_valence_edge_eV": 2.44, "share_on_the_guest": 0.47}, "film's_strain_energy_eV": 4.09, "atoms_within_3.6_Å_of_the_guest_xyz": "N 0.82 -0.16 2.01; O -2.00 -0.76 -1.17; Si 1.59 1.89 -0.13; Si -2.09 -1.72 0.24; Si 2.33 -0.67 1.42; N 2.75 0.61 0.26; N -1.34 -1.95 1.83; Si -0.46 -0.80 2.87; Si -2.43 0.75 -1.62; N 1.07 2.21 -1.79; O 2.24 -2.06 0.53; N -1.84 2.36 -1.10"}, "hops": [{"top_eV": 1.98, "neighbours_at_the_top_Å": "O 2.28, N 2.77", "next_site_eV": 1.6, "neighbours_there_Å": "O 2.35, N 2.47, Si 2.90, Si 3.18", "guest_moves_Å": 3.1, "film's_largest_move_Å": 1.0, "lesser_sites_passed": 1}, {"top_eV": 4.21, "neighbours_at_the_top_Å": "N 2.33, O 2.35, Si 2.53, N 2.74", "next_site_eV": 1.52, "neighbours_there_Å": "N 2.22, Si 2.52, N 2.67", "guest_moves_Å": 3.4, "film's_largest_move_Å": 0.6, "lesser_sites_passed": 1}, {"top_eV": 4.48, "neighbours_at_the_top_Å": "N 2.17, O 2.44, Si 2.47, Si 2.72", "next_site_eV": 1.94, "neighbours_there_Å": "O 2.34, Si 2.64, N 2.72", "guest_moves_Å": 4.4, "film's_largest_move_Å": 0.6}, {"top_eV": 4.03, "neighbours_at_the_top_Å": "O 2.40, Si 2.43, N 2.48, O 2.51", "next_site_eV": 3.11, "neighbours_there_Å": "N 2.35, O 2.41, Si 2.53", "guest_moves_Å": 3.2, "film's_largest_move_Å": 0.7}], "film's_bonds_changed_at_the_end": {"broken": {"Si–N": 1}, "made": {"Si–N": 1}}, "lasting_change_in_the_film_eV": 0.0}}, "cell 3": {"search": "8 paths that a learned potential proposed, 811 pulls (169 of them drawing together atoms of the film that had lost a bond) and 14 bands met 202 sites and 62 converged saddles, in 25,872 force calls, of which the last 7,475 gained little or nothing.", "barrier_eV": {"r²SCAN": 4.23, "r²SCAN+rVV10": 4.18, "PBEsol": 4.05, "HSE06": 4.46, "DD-PBE0": 4.52}, "r²SCAN": {"lowest_site": {"film's_bonds_changed": {"broken": {"Si–N": 2}, "made": {"Si–N": 1}}, "neighbours_Å": "N 2.17, Si 2.62", "guest's_Bader_charge_e": 0.59, "cell's_moment_μB": 1.0, "guest's_Hirshfeld_moment_μB": 0.69, "highest_filled_level": {"over_the_film's_valence_edge_eV": 0.52, "share_on_the_guest": 0.57}, "lowest_empty_level": {"over_the_film's_valence_edge_eV": 1.98, "share_on_the_guest": 0.58}, "film's_strain_energy_eV": 3.17, "atoms_within_3.6_Å_of_the_guest_xyz": "N 0.17 2.07 0.62; Si -2.43 0.94 0.26; O -0.43 -2.35 -2.00; N -0.73 -3.03 0.71; Si -0.26 2.30 2.25; N 3.06 0.57 -1.11; N -1.19 1.02 2.93; Si -1.40 -2.91 -0.83; O 2.11 -2.18 -1.45; Si 1.17 3.16 -0.15; Si 2.59 -0.77 -2.09; N -3.08 0.76 -1.34; O 3.11 -1.57 0.65; N -3.46 -0.32 0.86; N 1.67 0.25 -3.17; N 1.33 2.78 -1.85"}, "highest_top": {"distance_from_the_lowest_site_Å": 2.7, "film's_bonds_changed_since_then": {"broken": {"Si–N": 4, "Si–O": 1}, "made": {"Si–N": 4, "Si–O": 1}}, "neighbours_Å": "N 2.23, N 2.29, O 2.49, Si 2.62, N 2.78", "guest's_Bader_charge_e": 1.0, "cell's_moment_μB": 1.0, "guest's_Hirshfeld_moment_μB": 0.82, "highest_filled_level": {"over_the_film's_valence_edge_eV": 0.71, "share_on_the_guest": 0.41}, "lowest_empty_level": {"over_the_film's_valence_edge_eV": 2.07, "share_on_the_guest": 0.48}, "film's_strain_energy_eV": 6.87, "atoms_within_3.6_Å_of_the_guest_xyz": "N -1.71 1.41 0.19; N -1.09 -0.02 -2.01; O -0.38 -0.11 2.46; Si 1.69 -1.43 -1.40; Si -1.75 1.45 -1.50; N 2.21 -1.67 0.20; Si 0.66 1.09 2.97; O -2.07 -1.91 1.67; Si 2.42 -1.33 1.95; N 2.06 0.17 2.72; Si -1.84 -0.74 2.79; N -0.78 2.81 -1.89; N 0.51 2.64 2.23; Si -1.43 -1.38 -2.91; O 0.97 -2.86 -1.83; Si 1.37 -3.20 0.59; Si -2.72 1.80 1.45"}, "hops": [{"top_eV": 0.75, "neighbours_at_the_top_Å": "N 2.28, Si 2.65", "next_site_eV": 0.15, "neighbours_there_Å": "N 2.43, Si 2.84", "guest_moves_Å": 0.8, "film's_largest_move_Å": 1.3, "lesser_sites_passed": 1}, {"top_eV": 1.69, "neighbours_at_the_top_Å": "N 2.44, Si 2.84", "next_site_eV": 0.82, "neighbours_there_Å": "N 2.42, Si 2.86", "guest_moves_Å": 0.0, "film's_largest_move_Å": 1.1}, {"top_eV": 4.23, "neighbours_at_the_top_Å": "N 2.23, N 2.29, O 2.49, Si 2.62, N 2.78", "next_site_eV": 3.05, "neighbours_there_Å": "N 2.22, N 2.22, O 2.52, O 2.62, Si 2.62", "guest_moves_Å": 4.4, "film's_largest_move_Å": 0.7, "lesser_sites_passed": 2}, {"top_eV": 4.15, "neighbours_at_the_top_Å": "N 2.32, N 2.40, O 2.53, Si 2.57, N 2.69", "next_site_eV": 2.54, "neighbours_there_Å": "N 2.26, Si 2.62, N 2.69", "guest_moves_Å": 2.6, "film's_largest_move_Å": 1.8, "lesser_sites_passed": 6}, {"top_eV": 3.98, "neighbours_at_the_top_Å": "N 2.26, O 2.29, Si 2.41, O 2.70, O 2.73", "next_site_eV": 3.05, "neighbours_there_Å": "N 2.31, O 2.35, Si 2.54, Si 2.65, O 2.68", "guest_moves_Å": 3.5, "film's_largest_move_Å": 1.3, "lesser_sites_passed": 1}, {"top_eV": 4.04, "neighbours_at_the_top_Å": "Si 2.52, N 2.52, N 2.57, O 2.62, Si 2.79, Si 2.81", "next_site_eV": 2.57, "neighbours_there_Å": "N 2.45, O 2.64, O 2.66, Si 2.67, N 2.69", "guest_moves_Å": 3.7, "film's_largest_move_Å": 1.3, "lesser_sites_passed": 3}], "film's_bonds_changed_at_the_end": {"broken": {"Si–N": 1}, "made": {"Si–N": 2}}, "lasting_change_in_the_film_eV": -0.72}}}, "doubts": ["Some of these results are doubtful; see the notes after them."], "notes_on_the_results": {"doubts": ["At the lowest site in cell 2, the guest binds to or undoes a flaw of the cell's own (O with 3 bonds), which may hold some of the charge, and may be rarer in a real film.", "At the lowest site in cell 3, the guest binds to or undoes a flaw of the cell's own (N with 2 bonds), which may hold some of the charge, and may be rarer in a real film."]}, "run_times": ["further relaxations at one charge, in r²SCAN at the searches' cutoff, in our DFT code, 3 runs (111 atoms): 86 to 110 s each on one H100.", "a stretch of the search for hops, in r²SCAN at the searches' cutoff, in our DFT code, 7 runs (111 atoms): 389 to 4,216 s each on one H100.", "searches for saddles and their ends with a learned potential, and not DFT, 6 runs (111 atoms): 141 to 220 s each on one shared H100.", "saddles from proposed paths, in r²SCAN at the searches' cutoff, in our DFT code, 3 runs (111 atoms): 152 to 218 s each on one H100.", "bands that could complete a lower chain, in r²SCAN at the searches' cutoff, in our DFT code, 2 runs (111 atoms): 55 to 85 s each on one H100.", "single points in r²SCAN, with the search for lower states, in our DFT code, 10 runs (110 to 111 atoms): 94 to 775 s each on 8 vCPUs (AMD EPYC 9755).", "single points in r²SCAN, then r²SCAN+rVV10, then PBEsol, with the search for lower states, in our DFT code, 7 runs (111 atoms): 203 to 616 s each on 8 vCPUs (AMD EPYC 9755).", "single points in HSE06, then DD-PBE0, with the search for lower states, in our DFT code, 7 runs (111 atoms): 22 to 45 s each on one H100.", "relaxations of the film with the guest taken out, in r²SCAN at the searches' cutoff, in our DFT code, 3 runs (110 atoms): 143 to 256 s each on 4 vCPUs (AMD EPYC 9755)."]}